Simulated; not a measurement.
{"formula": "Cr2Mn3C2", "space_group": "C2/c", "property": "magnetic moments under pressure", "method": {"name": "r²SCAN, from cells of slightly less and more volume with the shape and atoms relaxed, at 0 K", "program": "dft", "known_error": "In our tests of r²SCAN on three strongly magnetic metals, the net moment's fall with pressure was within 12% of the measured one in two of them, but three times too small in YFe₂, and in 29 crystals whose d ln m/d ln V was 1 or more, another meta-GGA found no magnetic order in half, and typically differed by a factor of two in the rest."}, "notes": ["r²SCAN can give V, Cr or Mn moments that are too large, or that the real metal lacks, and may then make it far too soft. In one test, on ten metals in which a third or more of the atoms were of those elements and had at least 1 μB, three bulk moduli were 24 to 43% below the measured ones, and the rest within 18%.", "The remaining notes are on the crystal's structure and ground state.", "r²SCAN puts the magnetic metals Cr, Fe and Co too low in energy beside many of their compounds, so one that has been made can seem unstable, most of all where that element is among its competing phases.", "r²SCAN can give a metal moments that are too large, or that the real one lacks, and can choose the wrong order."], "values": {"log_moment_slope_with_log_volume": 1.61, "hydrostatic_bulk_modulus_GPa": 144}, "structure": {"cell": {"a": 11.743, "b": 4.753, "c": 5.171, "beta": 97.48}, "sites": [["Cr", "8f", 0.1007, 0.0875, 0.4239], ["Mn", "4e", 0, 0.5899, 0.25], ["Mn", "8f", 0.2104, 0.4099, 0.8072], ["C", "8f", 0.1069, 0.3052, 0.0897]], "relaxed_in": "r²SCAN", "starting_structure": "a calculated one, made by putting other elements into a structure from the Materials Project or the Crystallography Open Database and relaxing it with the learned potential PET-OMat"}, "ground_state": {"method": "r²SCAN", "program": "dft", "energy_above_hull_meV_per_atom": 98, "magnetic_order": "ferrimagnetic"}, "notes_on_the_results": {"notes": ["With 2% less and more volume (steps of 0.02 in ln V), and the shape and atoms relaxed, in the same magnetic order, the pressure changes by +3.00 and −2.77 GPa, which is a bulk modulus of 144 GPa. Each 1% of volume changes a by 0.37%, b by 0.36% and c by 0.28%, and the angles too.", "The integral of the spin density's size, which is 1.97 μB per atom, changes by −3.32% when squeezed and by +3.14% when stretched, so d ln m/d ln V is 1.61. The net moment changes by −0.032 and +0.027 μB per formula unit."]}, "run_times": {"this_property": ["r²SCAN relaxation in a fixed cell, 7 runs (14 atoms, 720 k-points, spin-polarised): from 49 s (3 steps) to 80 s (4 steps) on 16 vCPUs (AMD EPYC), summing to 7.6 min."]}}